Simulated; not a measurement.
{"formula": "La2Ni3CuP4", "space_group": "P-4m2", "property": "Bader charges", "method": {"name": "r²SCAN, with Bader's analysis of the density", "program": "our DFT code", "known_error": "In our tests on over 100 crystals, our DFT code's and VASP's mean charges of an element differed by 0.01 e in the median, and by about 0.3 e at most, in perchlorates, where our DFT code's match a calculation with all the electrons."}, "notes": ["Sites are numbered by element in the order of the structure's list, and are given only where an element's atoms differ by 0.05 e or more.", "A Bader charge is not an oxidation state: in a salt it's usually smaller, and in an alloy it also counts how the atoms share the space.", "Our own script averages the atoms' charges, and gives any maximum of the density on a bond between two like atoms of a non-metal or metalloid to those atoms.", "Electrons between the atoms, as in an electride, count as an atom's unless the density has a maximum there."], "structure": {"cell": {"a": 4.12, "c": 9.239}, "sites": [["La", "2g", 0, 0.5, 0.2525], ["Ni", "1a", 0, 0, 0], ["Ni", "2g", 0, 0.5, 0.6075], ["Cu", "1b", 0.5, 0.5, 0], ["P", "1c", 0.5, 0.5, 0.5], ["P", "1d", 0, 0, 0.5], ["P", "2g", 0, 0.5, 0.8677]], "relaxed_in": "r²SCAN", "starting_structure": "a calculated one from the Alexandria database"}, "values": {"mean_charges_e": {"La": 1.58, "Ni": -0.04, "Cu": 0.15, "P": -0.79}, "charges_of_unlike_sites_e": {"P1": -0.59, "P2": -0.59, "P3": -1.0}, "mean_basin_volumes_Å3": {"La": 19.3, "Ni": 12.1, "Cu": 12.1, "P": 17.5}}, "ground_state": {"method": "r²SCAN", "program": "our DFT code", "energy_above_hull_meV_per_atom": 0, "magnetic_order": "none"}, "run_times": {"this_property": ["Our DFT code, r²SCAN single point with Bader charges (10 atoms, 576 k-points): 54 s on 4 vCPUs (AMD EPYC)."]}}